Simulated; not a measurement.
{"formula": "AgAu6Zn6", "space_group": "P6/mmm", "property": "Bader charges", "method": {"name": "r²SCAN, with Bader's analysis of the density", "program": "our DFT code", "known_error": "In our tests on over 100 crystals, our DFT code's and VASP's mean charges of an element differed by 0.01 e in the median, and by about 0.3 e at most, in perchlorates, where our DFT code's match a calculation with all the electrons."}, "notes": ["Sites are numbered by element in the order of the structure's list, and are given only where an element's atoms differ by 0.05 e or more.", "A Bader charge is not an oxidation state: in a salt it's usually smaller, and in an alloy it also counts how the atoms share the space.", "Our own script averages the atoms' charges, and gives any maximum of the density on a bond between two like atoms of a non-metal or metalloid to those atoms.", "Electrons between the atoms, as in an electride, count as an atom's unless the density has a maximum there.", "The values leave out spin–orbit coupling."], "structure": {"cell": {"a": 5.234, "c": 8.884}, "sites": [["Ag", "1a", 0, 0, 0], ["Au", "2c", "1/3", "2/3", 0], ["Au", "2d", "1/3", "2/3", 0.5], ["Au", "2e", 0, 0, 0.337], ["Zn", "6i", 0.5, 0, 0.2475]], "relaxed_in": "r²SCAN", "starting_structure": "a calculated one from the Alexandria database"}, "values": {"mean_charges_e": {"Ag": 0.31, "Au": -0.51, "Zn": 0.46}, "charges_of_unlike_sites_e": {"Au1": -0.61, "Au2": -0.41, "Au3": -0.5}, "mean_basin_volumes_Å3": {"Ag": 17.6, "Au": 20.6, "Zn": 11.6}}, "ground_state": {"method": "r²SCAN", "program": "our DFT code", "energy_above_hull_meV_per_atom": 62, "magnetic_order": "none"}, "run_times": {"this_property": ["Our DFT code, r²SCAN single point with Bader charges (13 atoms, 600 k-points): 46 s on 4 vCPUs (Intel Xeon)."]}}